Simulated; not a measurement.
{"formula": "MnIn3Cl5", "space_group": "I4/mcm", "property": "relaxed structure and formation energy", "method": {"name": "r²SCAN+U+rVV10 (U = 1.7 eV on Mn)", "program": "dft", "known_error": "On oxides and halides with a U in our tests, it missed measured formation enthalpies by 0.03 eV per atom and volumes by 2% on average. Its competing phases and elements may have used any of our builds. Put on one zero, their energies agreed within 0.13 meV per atom in nine of ten, but about one magnetic run in fifty ended in another state."}, "notes": ["A learned potential took the relaxation's first steps, and DFT finished it. No distortion of lower symmetry was looked for, except any that an order of spins or orbitals brings, so the crystal may be unstable against one.", "The hull is built from a list of measured and predicted phases of these elements, in the same method. Most of those were relaxed by a learned potential and then loosely by DFT, which in a few left the potential's cell as it was.", "The energies of the metals with a U, and of O₂, F₂ and Cl₂, each have a shift that is fitted to measured formation enthalpies.", "A label such as In1 counts that element's sites, in the structure's order.", "The formation energy is relative to Mn's fitted energy, fcc In and Cl₂'s fitted energy.", "Our list of phases has no other structure of this formula, so none was compared.", "In our tests on five chlorides and bromides, the gap in r²SCAN with a U was up to 1.5 eV too narrow.", "r²SCAN+U+rVV10 can choose the wrong magnetic order, or give one to a crystal that really has none."], "values": {"formation_energy_eV_per_atom": -1.139, "energy_above_hull_meV_per_atom": 48, "band_gap_eV": 2.09, "gap_is_direct": true, "least_direct_gap_eV": 2.09, "density_g_per_cm3": 3.93, "volume_Å3_per_atom": 27.07, "magnetic_order": "antiferromagnetic", "kind_of_order_is_decided_in_this_method": true, "net_moment_μB_per_formula_unit": 0.0, "dimensions_of_bonding": 3, "is_polar": false, "nearest_neighbours_Å": {"Mn–Cl": 2.37, "In–Cl": 3.03}, "neighbours": {"Mn": "4 Cl at 2.37 Å [MnCl₄ tetrahedron, angles 103 to 113°]", "In1": "10 Cl (8 at 3.32 and 2 at 3.83 Å)", "In2": "8 Cl (2 at 3.03, 2 at 3.13 and 4 at 3.46 Å) and 1 In at 3.44 Å", "Cl1": "6 In (4 at 3.03 and 2 at 3.83 Å)", "Cl2": "1 Mn at 2.37 Å and 5 In (1 at 3.13, 2 at 3.32 and 2 at 3.46 Å)"}, "shortest_distances_of_other_pairs_Å": {"Mn–In": 3.99}, "lowest_mixture_of_other_formulas": [{"formula": "MnInCl3", "space_group": "Pnma", "share_of_atoms": 0.556, "formation_energy_eV_per_atom": -1.373, "structure_is_by_analogy": true}, {"formula": "In7Cl9", "space_group": "Pa-3", "share_of_atoms": 0.395, "formation_energy_eV_per_atom": -1.074, "structure_is_from": "the Materials Project"}, {"formula": "In", "share_of_atoms": 0.049}], "energy_above_that_mixture_meV_per_atom": 48}, "structure": {"cell": {"a": 7.976, "c": 15.318}, "sites": [["Mn", "4b", 0, 0.5, 0.25], ["In", "4a", 0, 0, 0.25], ["In", "8h", 0.1524, 0.6524, 0], ["Cl", "4c", 0, 0, 0], ["Cl", "16l", 0.1646, 0.6646, 0.3462]], "relaxed_in": "r²SCAN+U+rVV10 (U = 1.7 eV on Mn)", "before_relaxation": {"source": "a calculated one from the Alexandria database", "space_group": "I4/mcm", "cell": {"a": 8.268, "c": 15.368}, "sites": [["Mn", "4b", 0, 0.5, 0.25], ["In", "4a", 0, 0, 0.25], ["In", "8h", 0.16, 0.66, 0], ["Cl", "4c", 0, 0, 0], ["Cl", "16l", 0.1577, 0.6577, 0.345]]}}, "notes_on_the_results": {"notes": ["Through its 4 Cl, Mn shares edges with 8 In, and corners with 4 In. Through its 10 Cl, In1 shares faces with 8 In, edges with 4 Mn and 4 In, and corners with 10 In. Through its 8 Cl, In2 shares faces with 9 In, edges with 2 Mn, and corners with 2 Mn and 6 In.", "Occupations of the d shells' natural orbitals, out of 1 for each spin, with U = 1.7 eV on Mn: Mn, majority 1.00 × 2, 0.99 × 3 and minority 0.08 × 2, 0.07, 0.04, 0.03.", "The band gap is direct, at the zone-boundary point k = (0, 0, 1). Here k is in the reciprocal axes of the conventional cell."]}, "run_times": {"relaxation_and_ground_state": ["The learned potential PET-OMat, first guess at the structure, which DFT may not use (18 atoms): 9 s on 4 vCPUs (AMD EPYC).", "r²SCAN+U+rVV10 single point, 4 runs (18 atoms, spin-polarised): from 17 s (16 k-points, light settings) to 24 s (32 k-points, light settings) on 4 vCPUs (Intel Xeon), summing to 79 s.", "r²SCAN+U+rVV10 single point, 5 runs (36 atoms, spin-polarised, light settings): from 9 s (8 k-points) to 15 s (16 k-points) on 16 vCPUs (Intel Xeon), summing to 55 s.", "r²SCAN+U+rVV10 relaxation, 3 runs (18 atoms, spin-polarised): from 14 s (16 k-points, 7 steps) to 19 s (75 k-points, 2 steps) on 16 vCPUs, summing to 50 s.", "r²SCAN+U+rVV10 single point with band energies, 2 runs (18 atoms, 75 k-points, spin-polarised): 20 s (bands at 14 k-points) and 74 s (bands at 41 k-points) on 16 vCPUs (Intel Xeon).", "Together these used 59 vCPU-minutes."]}}